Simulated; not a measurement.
{"formula": "NaCu2ThCl8", "space_group": "P-1", "property": "refractive index and optical absorption", "method": {"name": "r²SCAN+rVV10 by independent particles, moved to HSE06's gap, without excitons, local fields, phonons or spin–orbit coupling", "program": "dft", "known_error": "We have no test on magnets, and in our tests on 54 other crystals with direct gaps over 1.2 eV, it missed the refractive index measured below the gap by 3% on average."}, "notes": ["The onsets share the error of HSE06's gap. In our tests on 44 magnetic insulators of 3d metals, HSE06 missed the measured gap, mostly an edge of absorption, by 0.7 eV on average, and was usually too wide.", "The remaining notes are on the crystal's structure and ground state.", "r²SCAN binds monovalent Cu in halides too weakly against divalent Cu and the metal, by 0.3 to 0.5 eV for each Cu atom in our tests against measurement. So it makes the real CuCl, CuBr and CuI unstable, and halides with less Cu too stable.", "Without a U, the gap in r²SCAN+rVV10 of a compound with moments on an open d shell can be several times too narrow.", "r²SCAN+rVV10 can choose the wrong magnetic order, or give one to a crystal that really has none."], "caution": "Some of these results are doubtful; see the notes after them.", "values": {"refractive_index_at_long_wavelengths": 2.02, "electronic_permittivity": 4.08, "refractive_index_at_589_nm": 1.78, "refractive_index_at_589_nm_by_polarisation": {"at 51° from c": 1.65, "at 48° from a": 1.81, "at 41° from b": 1.88}, "birefringence_at_long_wavelengths": 0.514, "birefringence_at_589_nm": 0.228, "abbe_number": null, "onset_of_direct_absorption_at_1_per_μm_eV": 1.05, "onset_above_band_gap_eV": 0.0, "onset_of_direct_absorption_at_10_per_μm_eV": 1.05, "direct_absorption_at_589_nm_per_μm": 0.16, "efficiency_of_an_ideal_solar_cell_0.5_μm_thick_by_direct_absorption_percent": 15.0}, "structure": {"cell": {"a": 6.599, "b": 6.146, "c": 8.323, "alpha": 89.53, "beta": 108.03, "gamma": 106.42}, "sites": [["Na", "1a", 0, 0, 0], ["Cu", "2i", 0.3681, 0.5648, 0.8375], ["Th", "1b", 0, 0, 0.5], ["Cl", "2i", 0.2369, 0.9161, 0.3164], ["Cl", "2i", 0.2595, 0.9066, 0.8059], ["Cl", "2i", 0.263, 0.4369, 0.5598], ["Cl", "2i", 0.2735, 0.4458, 0.066]], "relaxed_in": "r²SCAN+rVV10", "starting_structure": "a calculated one from the Alexandria database"}, "ground_state": {"method": "r²SCAN+rVV10", "program": "dft", "energy_above_hull_meV_per_atom": 62, "magnetic_order": "antiferromagnetic", "kind_of_order_is_decided_in_this_method": false}, "notes_on_the_results": {"notes": ["Every transition is moved up by 0.58 eV, which makes the least direct gap 1.05 eV, as in HSE06. That is also its band gap.", "The transition across r²SCAN+rVV10's least direct gap is weak: its Kane energy 2|p|²/m is 0.05 eV, as a mean over polarisations. No transition at that point up to 3.0 eV higher has a mean Kane energy of 1 eV. But absorption is strong just above that gap, so the transition across the least direct gap doesn't describe the edge.", "Some polarisation reaches 1 per μm at 1.05 eV, but from 1.32 to 1.60 eV none does, and only at 1.64 eV do they all. The first polarisation lies at 41° from c and the last nearly perpendicular to the ab plane, 34° apart. In between, the strongest absorption falls back to 0.00 per μm, at 1.32 eV.", "Up to 8 eV, the mean ε₂, smoothed by 0.1 eV, has peaks of 0.51 at 1.7 eV, 1.5 at 4.9 eV and 3.0 at 7.0 eV.", "Light of 589 nm lies above the direct gap, so the index there is the real part of a complex one, which we haven't tested and which can change fast with the wavelength. The mean index rises by 0.1564 from 656 to 486 nm, for an Abbe number of 5.0, which doesn't count, since the crystal absorbs at or near those wavelengths.", "Sunlight (AM1.5G) offers 45.6 mA/cm² above the band gap of 1.05 eV, of which a film 500 nm thick on a mirror, with no reflection at its front, absorbs 22.0. With only the radiative loss of a perfect absorber with that gap, a film's efficiency would be 15.0%. That is as uncertain as the absorption near the edge.", "The shift exceeds the gap that it corrects, so the strength of the absorption near the edge is uncertain. Where that absorption is strong, the index is uncertain too, even at long wavelengths. In a magnet one shift for all transitions is crude, and those within an ion's own shell, which colour many such crystals, are missing.", "A weaker band lies below the main absorption, and the onset at 1 per μm may be either's.", "The remaining notes are on the crystal's structure and ground state.", "The crystal's relaxation moved far from the starting structure.", "The magnetic order is undecided, since the lowest states are too close to rank with confidence.", "The gap depends on the order: in r²SCAN+rVV10 and on the same k-points, another state, with a net moment of 1.0 μB per formula unit, has a gap that is 0.21 eV narrower."]}, "run_times": {"this_property": ["HSE06 single point with band energies (24 atoms, 12 k-points, bands at 6 k-points, spin-polarised): 77 s on 32 vCPUs (Intel Xeon).", "r²SCAN+rVV10 single point with independent-particle optics (24 atoms, 72 k-points, 36-point k-mesh for the optics, 250 bands, k·p interpolation between the k-points, spin-polarised): 3.0 min on 16 vCPUs (Intel Xeon).", "r²SCAN+rVV10 single point with independent-particle optics (24 atoms, 72 k-points, 1 k-point for the optics, 55 empty bands, spin-polarised): 1.9 min on 16 vCPUs (Intel Xeon).", "Together these used 2.0 vCPU-hours."]}}